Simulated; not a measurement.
{"defect": "N in place of O", "place": "6.0 Å into the amorphous SiO₂ from interface 2, the N face, (000-1), of GaN under SiO₂", "stack": "SiO₂ on the polar faces of GaN", "series": ["N on the O site of amorphous SiO₂ in a stack of SiO₂ on the polar faces of GaN, by its depth at interface 2, the N face, (000-1), of GaN under SiO₂"], "model": "The clean cell has 266 atoms and is 11.5 × 11.5 Å in the plane. It repeats 12 Å of GaN and 13 Å of amorphous SiO₂, with no vacuum. In the plane the GaN has r²SCAN's lattice constant (a = 3.184 Å). The film is one small, fully bonded network of about 2.3 g/cm³, which stands in for the glass. Interface 1 has 12 Ga–O bonds to the film. Interface 2 has seven N–Si and four N–Ga bonds to the film, with four Ga atoms in the film beside it. Both faces' bonding was chosen by counting electrons, to fill every bond and to offset the crystal's polarisation. The cell has one threefold Ga atom and three threefold O atoms. The cell is one of 48 networks that were annealed by switching bonds under a model of springs, with six H atoms on chosen sorts of site. The learned potential PET-MAD relaxed the lowest, and r²SCAN chose among eight for a low energy, a clean gap, a small field in the channel and a usual density. The cell was aged until 47 anneals and pushes with PET-MAD proposed nothing that r²SCAN put 0.01 eV lower. r²SCAN then relaxed its atoms and its period. A real interface has many local structures, and this is only one.", "method": "Plane-wave PAW DFT in our DFT code, with waves that fade out about a cutoff of 510 eV and end at 561, the one k-point (¼, ¼, ¼) and 0.01 eV of Gaussian smearing. The meta-GGA r²SCAN and the screened hybrid HSE06 each relaxed all the atoms, at a fixed lattice. The learned potential PET-MAD, which knows no charge, relaxed 46 starts near this site and proposed 11 forms. Rough neutral single points, and then the relaxed states' orbitals, suggested which charges could be stable with the Fermi level between about -1.0 and 4.8 eV on HSE06's scale below. No charge past ±4 was tried, nor past ±2 in a cell that differs from the clean one only by an O atom or an added H. This case is an exception, as its search went on to +5. r²SCAN relaxed the likeliest forms, and some that were built by rule, with the charge +5, +4, +3, +2, +1, 0 or −1. In each charge that it held, it also relaxed any new form among the lowest two that another learned potential found from those forms and 32 or more distortions. That search had two rounds, whose starts and forms are counted together, repeats included. The second had more and other distortions, and handed up to twice as many forms to r²SCAN. In the end, in the model of the images, one Gaussian and its dipole were replaced, unless that gave a lower energy, by three Gaussian charges of either sign, at the defect's centre and 4 Å above and below it, which add up to its own and are fitted to the far atoms' potential. The forms were then ranked again. HSE06 relaxed the lowest of them and further starts, with the charge +3, +2, +1, 0 or −1. Each charge's lowest state was then solved again, in every functional, with a free spin and a search for lower electronic states. A charge counts only if it stays at the defect. Its periodic images are removed by this study's own solution of Komsa and Pasquarello's model, with a Gaussian charge and a fitted dipole between layers of calculated permittivity, lined up at the far atoms. As a check, HSE06 relaxed each state again in a cell of twice the area, without that search. A layer's band edges are calculated apart, in the same functional on a k-mesh, and lined up by the potential at its inner atoms. They are the bulk material's, and lack a thin layer's confinement, though a monolayer's are those of the lone sheet. A crystal's have r²SCAN's shift from spin–orbit coupling, which nothing else has, and a glass's lie in the tails of its bands. No energy has vibrations or temperature.", "known_errors": "Against 10 measured levels of dangling bonds at Si and SiC under SiO₂, HSE06 was 0.58 eV off on average (28% of the gap). That failed our check, as it did no better between like cases than predicting no change. On Si its +1/0 levels were on average 0.31 eV too low (28%), and its 0/−1 levels 0.13 eV too high (12%). On SiC those of a C adatom over a second-layer C, which may not be the measured centre, were 2.01 eV too high (62%). On the hollow site, which was tried afterwards, its +1/0 level was 0.43 eV too low (13%), and its 0/−1 level 0.92 eV too high (28%). Against 46 measured levels of main-group defects in bulk crystals, placed in the middle of such stacks' channels, HSE06 gave a value for 43, and was 0.13 eV off on average (7% of the gap). That missed our marks, but beat predicting no change between like cases. Against 24 measured levels of transition metals placed likewise, HSE06 was 0.18 eV off on average (13% of the gap). That passed our check. Against 9 measured levels in insulators, which are less surely assigned, HSE06 gave a value for 7, and was 0.54 eV off on average (8% of the insulator's calculated gap), mostly too low. That missed our marks, but beat predicting no change between like cases. Against 36 measured valence offsets at insulators, HSE06 was 0.73 eV off on average (36% of their size), mostly too low. That missed our marks, but beat predicting no change between like cases. HSE06's isotropic hyperfine couplings were a median of 22% from 9 measured ones. That missed our marks, but beat predicting no change between like cases. This stack's HSE06 barrier for holes from GaN into amorphous SiO₂, at its (0001) face, is 1.16 eV (53%) under the median of 4 laboratories' measurements, which span 1.4 eV. This stack's HSE06 barrier for holes from GaN into amorphous SiO₂, at its (000-1) face, is 1.60 eV (60%) under the median of 2 laboratories' measurements, which span 1.1 eV. This stack's HSE06 barrier for electrons from GaN into amorphous SiO₂, at its (0001) face, is 0.31 eV (11%) over one laboratory's measurement. This stack's HSE06 barrier for electrons from GaN into amorphous SiO₂, at its (000-1) face, is 1.10 eV (52%) over one laboratory's measurement. A 4×4 k-mesh moved r²SCAN's formation energies of seven defects by up to 0.03 eV (about 1%) in a stack on Si that is 12 Å wide, and a Si vacancy's by 0.18 eV (about 5%) in one of 11 Å. The search for forms had one round unless the method says two, and it can miss a lower one, above all in a glass. After one round, a harder search put some charge over 0.1 eV lower in r²SCAN in 18 of 70 random defects, by 0.55 eV on average (19% of those formation energies) and up to 1.3. After two, a third round did so in 8 of 50 others, by 0.47 eV on average (23% of those formation energies) and up to 1.0. A state with fewer than two unpaired electrons had our DFT code's light search for lower electronic states, and its standard one lowered none of 180 such states. In 139 defects, VASP's r²SCAN levels on the same structures differed by 0.02 eV on average (0.8% of the first layer's HSE06 gap).", "notes": ["In HSE06 the search found a lower electronic state for charge +3, whose energy is given without a relaxation of its own.", "In r²SCAN the search found a lower electronic state for charge +3, whose energy is given without a relaxation of its own.", "In HSE06 these atoms have left their sites in the clean stack, by up to 2.3 Å: in charge +3 and +2, O264. The energies and levels of such a charge include that rearrangement.", "The defect may have further levels in its own layer's wider gap, since a charge whose orbital lies in the bands of GaN can't be kept on it here."], "conventions": "Edges, levels and orbitals count from each functional's own valence edge of GaN, where that layer comes nearest to the defect. A formation energy has the Fermi level there, and exchanges atoms with N₂ molecules and O₂ molecules. Atoms keep their numbers in the clean stack. The near atoms' places count from the defect's centre, with z across the layers. Each is at its periodic image nearest that, so a bond may cross the cell's edge. An IAO charge is an atom's charge in our DFT code's intrinsic atomic orbitals. A distortion includes any shift of whole layers against each other, which so small a cell can exaggerate.", "the_site_in_the_clean_stack_in_HSE06": {"atoms": [{"atom": "O234", "bonds_angstrom": ["Si 1.623", "Si 1.626"], "bond_angles_degrees": [150.0], "iao_charge": -0.93}]}, "band_edges_eV": {"HSE06": {"GaN": {"valence": 0.0, "conduction": 3.21}, "amorphous SiO₂": {"valence": -1.02, "conduction": 6.45}}, "HISS": {"GaN": {"valence": 0.0, "conduction": 4.06}, "amorphous SiO₂": {"valence": -1.29, "conduction": 7.25}}, "TASK": {"GaN": {"valence": 0.0, "conduction": 3.11}, "amorphous SiO₂": {"valence": -0.87, "conduction": 7.63}}, "r²SCAN": {"GaN": {"valence": 0.0, "conduction": 2.36}, "amorphous SiO₂": {"valence": -0.75, "conduction": 5.61}}, "G₀W₀ from HSE06, in the bulk crystal, on HSE06's scale, with no like correction to the defect's levels": {"known_error": "G₀W₀'s edges aren't shown to be better than the hybrids'. It has no vertex terms or vibrations, its gap of Si is 1.41 eV, or 26% over the 1.12 measured at room temperature, and a start from r²SCAN made seven crystals' gaps 6 to 15% narrower.", "GaN": {"valence": -0.8, "conduction": 3.11}}}, "lowest held charges as the Fermi level rises through the gap of GaN": {"HSE06": ["+3", "+2", "0", "−1"], "HISS": ["+3", "+2", "0", "−1"], "TASK": ["+2", "0", "−1"], "r²SCAN": ["+2", "0", "−1"]}, "charge_transition_levels": [{"charges": "+3/+2", "eV": {"HSE06": 0.31, "HISS": 0.62, "TASK": -0.15, "r²SCAN": -0.29}, "against GaN": {"in the gap": ["HSE06", "HISS"], "under the valence edge": ["TASK", "r²SCAN"]}, "in_HSE06": {"both_charges_can_be_the_lowest": true, "mass_weighted_distortion_angstrom_root_u": 1.9, "from the edges of GaN, eV": {"over_valence": 0.31, "under_conduction": 2.9}, "from the edges of amorphous SiO₂, eV": {"over_valence": 1.34, "under_conduction": 6.14}, "at the fixed atoms of charge +3": {"vertical_level_eV": 1.91, "relaxation_energy_eV": 1.6}, "eV in a cell of twice the area": 0.31}}, {"charges": "+2/+1", "eV": {"HSE06": 1.56, "HISS": 1.66, "TASK": 0.49, "r²SCAN": 0.66}, "against GaN": {"in the gap": ["HSE06", "HISS", "TASK", "r²SCAN"]}, "in_HSE06": {"both_charges_can_be_the_lowest": false, "mass_weighted_distortion_angstrom_root_u": 15.4, "note": "The two charges differ in their bonds, so the distortion and any relaxation energy include that rebonding, which may have a barrier.", "from the edges of GaN, eV": {"over_valence": 1.56, "under_conduction": 1.65}, "from the edges of amorphous SiO₂, eV": {"over_valence": 2.59, "under_conduction": 4.88}, "eV in a cell of twice the area": 1.57}}, {"charges": "+2/0", "eV": {"HSE06": 0.98, "HISS": 1.22, "TASK": 0.31, "r²SCAN": 0.26}, "against GaN": {"in the gap": ["HSE06", "HISS", "TASK", "r²SCAN"]}, "in_HSE06": {"both_charges_can_be_the_lowest": true, "mass_weighted_distortion_angstrom_root_u": 15.7, "note": "The two charges differ in their bonds, so the distortion and any relaxation energy include that rebonding, which may have a barrier.", "from the edges of GaN, eV": {"over_valence": 0.98, "under_conduction": 2.23}, "from the edges of amorphous SiO₂, eV": {"over_valence": 2.01, "under_conduction": 5.47}, "eV in a cell of twice the area": 0.99}}, {"charges": "+1/0", "eV": {"HSE06": 0.4, "HISS": 0.78, "TASK": 0.13, "r²SCAN": -0.14}, "against GaN": {"in the gap": ["HSE06", "HISS", "TASK"], "under the valence edge": ["r²SCAN"]}, "in_HSE06": {"both_charges_can_be_the_lowest": false, "mass_weighted_distortion_angstrom_root_u": 2.0, "from the edges of GaN, eV": {"over_valence": 0.4, "under_conduction": 2.81}, "from the edges of amorphous SiO₂, eV": {"over_valence": 1.42, "under_conduction": 6.05}, "at the fixed atoms of charge +1": {"vertical_level_eV": 1.88, "relaxation_energy_eV": 1.48}, "eV in a cell of twice the area": 0.41}}, {"charges": "0/−1", "eV": {"HSE06": 2.88, "HISS": 3.4, "TASK": 2.42, "r²SCAN": 2.31}, "against GaN": {"in the gap": ["HSE06", "HISS", "TASK", "r²SCAN"]}, "in_HSE06": {"both_charges_can_be_the_lowest": true, "mass_weighted_distortion_angstrom_root_u": 2.0, "from the edges of GaN, eV": {"over_valence": 2.88, "under_conduction": 0.33}, "from the edges of amorphous SiO₂, eV": {"over_valence": 3.9, "under_conduction": 3.57}, "at the fixed atoms of charge 0": {"vertical_level_eV": 4.09, "relaxation_energy_eV": 1.21}, "at the fixed atoms of charge −1": {"vertical_level_eV": 1.58, "relaxation_energy_eV": 1.3}, "eV in a cell of twice the area": 2.87}}], "U = E(q+1) + E(q−1) − 2E(q), in eV, by q": {"+2": {"HSE06": 1.25, "HISS": 1.04, "TASK": 0.64, "r²SCAN": 0.95}, "+1": {"HSE06": -1.16, "HISS": -0.88, "TASK": -0.36, "r²SCAN": -0.81}, "0": {"HSE06": 2.48, "HISS": 2.62, "TASK": 2.29, "r²SCAN": 2.46}}, "charge_states": [{"charge": "+3", "formation_energy_eV": {"HSE06": 2.91, "HISS": 2.24, "r²SCAN": 4.87}, "in_HSE06": {"net_spin_moment_mu_B": 0, "atoms": [{"atom": "N267", "bonds_angstrom": {"O264": 1.188, "Si190": 1.944, "Si202": 1.945}, "bond_angles_degrees": [116.4, 118.4, 125.1], "iao_charge": -0.15}, {"atom": "Ga157", "bonds_angstrom": {"O160": 1.777, "O159": 1.811, "N12": 1.89, "O213": 2.198}, "bond_angles_degrees": [93.0, 98.7, 111.8, 113.7, 116.2, 124.2], "iao_charge": 1.11, "iao_charge_in_the_clean_stack": 1.11}, {"atom": "O158", "bonds_angstrom": {"Si190": 1.603, "Si186": 1.635}, "bond_angles_degrees": [139.8], "iao_charge": -0.9, "iao_charge_in_the_clean_stack": -0.87}, {"atom": "Si181", "bonds_angstrom": {"O263": 1.594, "O245": 1.601, "O265": 1.63, "O261": 1.714}, "bond_angles_degrees": [87.7, 111.0, 112.0, 112.1, 115.1, 116.6], "iao_charge": 1.83, "iao_charge_in_the_clean_stack": 1.84}, {"atom": "O264", "bonds_angstrom": {"N267": 1.188}, "iao_charge": -0.05, "iao_charge_in_the_clean_stack": -0.92}, {"atom": "Si190", "bonds_angstrom": {"O231": 1.585, "O236": 1.597, "O158": 1.603, "N267": 1.944}, "bond_angles_degrees": [98.7, 99.3, 110.5, 112.0, 116.3, 117.3], "iao_charge": 1.79, "iao_charge_in_the_clean_stack": 1.85}], "new_bonds_angstrom": {"Ga157–O213": 2.2, "O158–Si190": 1.6, "Si181–O261": 1.71, "Si190–N267": 1.94, "Si202–N267": 1.94, "O264–N267": 1.19}, "broken_bonds_angstrom": {"Ga157–O158": 2.96, "Si181–O264": 4.02, "Si190–O264": 2.69}, "largest_move_of_a_host_atom_angstrom": {"within 5 Å": 2.32, "beyond": 0.39}, "localised_orbitals": [{"eV": 0.73, "spin": "down", "filling": 0.0, "share_on_the_near_atoms": 0.99, "largest_shares": {"N267": 0.44, "O264": 0.44}}, {"eV": 0.74, "spin": "up", "filling": 0.0, "share_on_the_near_atoms": 0.99, "largest_shares": {"O264": 0.44, "N267": 0.44}}], "included_correction_for_periodic_images_eV": 2.04, "near_atoms_angstrom": {"N267": [0.0, 0.05, 0.23], "O264": [-0.09, 0.15, -0.95], "Si190": [1.25, -1.28, 0.9], "Si202": [-1.17, 1.14, 1.34], "O231": [2.39, -1.11, -0.19], "O252": [-2.48, 0.26, 1.07], "O158": [1.56, -0.65, 2.34], "O236": [0.55, -2.7, 1.01], "O244": [-0.39, 1.03, 2.73], "O248": [-1.26, 2.65, 0.92], "O224": [-2.63, -1.79, -0.64], "Si193": [-2.84, -1.33, 0.89], "O212": [-1.77, -2.06, 1.86], "O227": [-1.4, 2.87, -1.59], "Si186": [0.84, 0.29, 3.47], "O245": [1.46, -0.03, -3.62], "O213": [0.05, -0.86, 4.46], "Si181": [1.54, -1.5, -4.23], "O265": [2.59, -2.5, -3.49], "O263": [0.1, -2.1, -4.56], "Ga157": [1.86, -2.0, 4.96], "O160": [1.96, -3.65, 4.3], "O159": [3.54, -1.45, 4.59], "O261": [2.57, -1.55, -5.6], "N12": [1.5, -1.95, 6.82]}}, "change of HSE06's formation energy in a cell of twice the area, eV": -0.01, "higher_forms_without_the_electronic_search": {"HSE06": [{"eV_higher": 0.29, "net_spin_moment_mu_B": 2, "new_bonds_angstrom": {"Ga157–O213": 2.2, "O158–Si190": 1.6, "Si181–O261": 1.71, "Si190–N267": 1.92, "Si202–N267": 1.94, "O264–N267": 1.22}, "broken_bonds_angstrom": {"Ga157–O158": 2.98, "Si181–O264": 4.05, "Si190–O264": 2.7}}], "r²SCAN": [{"eV_higher": 0.18, "net_spin_moment_mu_B": 2, "new_bonds_angstrom": {"Ga157–O213": 2.19, "O158–Si190": 1.6, "Si181–O261": 1.71, "Si190–N267": 1.92, "Si202–N267": 1.94, "O264–N267": 1.24}, "broken_bonds_angstrom": {"Ga157–O158": 2.99, "Si181–O264": 4.06, "Si190–O264": 2.71}}]}}, {"charge": "+2", "formation_energy_eV": {"HSE06": 3.22, "HISS": 2.87, "r²SCAN": 4.58}, "in_HSE06": {"net_spin_moment_mu_B": 1, "atoms": [{"atom": "N267", "bonds_angstrom": {"O264": 1.305, "Si190": 1.767, "Si202": 1.774}, "bond_angles_degrees": [114.0, 115.3, 129.0], "iao_charge": -0.51}, {"atom": "O264", "bonds_angstrom": {"N267": 1.305}, "iao_charge": -0.32, "iao_charge_in_the_clean_stack": -0.92}, {"atom": "Ga157", "bonds_angstrom": {"O160": 1.779, "O159": 1.816, "N12": 1.914, "O213": 2.142}, "bond_angles_degrees": [92.8, 98.3, 109.0, 110.9, 118.6, 126.9], "iao_charge": 1.12, "iao_charge_in_the_clean_stack": 1.11}, {"atom": "O158", "bonds_angstrom": {"Si186": 1.622, "Si190": 1.639}, "bond_angles_degrees": [132.7], "iao_charge": -0.9, "iao_charge_in_the_clean_stack": -0.87}, {"atom": "Si181", "bonds_angstrom": {"O263": 1.594, "O245": 1.595, "O265": 1.629, "O261": 1.726}, "bond_angles_degrees": [87.4, 109.8, 111.3, 112.7, 115.9, 116.9], "iao_charge": 1.83, "iao_charge_in_the_clean_stack": 1.84}, {"atom": "Si190", "bonds_angstrom": {"O231": 1.603, "O236": 1.627, "O158": 1.639, "N267": 1.767}, "bond_angles_degrees": [103.7, 105.7, 106.4, 112.1, 114.2, 114.6], "iao_charge": 1.78, "iao_charge_in_the_clean_stack": 1.85}], "new_bonds_angstrom": {"Ga157–O213": 2.14, "O158–Si190": 1.64, "Si181–O261": 1.73, "Si190–N267": 1.77, "Si202–N267": 1.77, "O264–N267": 1.31}, "broken_bonds_angstrom": {"Ga157–O158": 2.85, "Si181–O264": 3.99, "Si190–O264": 2.59}, "largest_move_of_a_host_atom_angstrom": {"within 5 Å": 2.23, "beyond": 1.08}, "hirshfeld_spins": {"O264": 0.6, "N267": 0.29}, "hyperfine_couplings_MHz": [{"atom": "O264", "isotope": "O-17", "isotropic": -48.5, "principal_values": [-265.3, 58.5, 61.4]}, {"atom": "N267", "isotope": "N-14", "isotropic": 9.8, "principal_values": [-7.4, -6.7, 43.5]}, {"atom": "Si202", "isotope": "Si-29", "isotropic": 17.9, "principal_values": [15.8, 18.6, 19.4]}, {"atom": "Si190", "isotope": "Si-29", "isotropic": 17.6, "principal_values": [15.4, 18.1, 19.2]}], "localised_orbitals": [{"eV": -0.45, "spin": "up", "filling": 1.0, "share_on_the_near_atoms": 0.98, "largest_shares": {"O264": 0.66, "N267": 0.16}}, {"eV": -0.03, "spin": "down", "filling": 1.0, "share_on_the_near_atoms": 0.99, "largest_shares": {"O264": 0.68, "N267": 0.15}}, {"eV": 0.07, "spin": "up", "filling": 1.0, "share_on_the_near_atoms": 0.99, "largest_shares": {"N267": 0.46, "O264": 0.41}}, {"eV": 3.96, "spin": "down", "filling": 0.0, "share_on_the_near_atoms": 0.76, "largest_shares": {"O264": 0.43, "N267": 0.22}}], "included_correction_for_periodic_images_eV": 0.89, "near_atoms_angstrom": {"N267": [0.03, 0.05, 0.31], "O264": [-0.22, 0.0, -0.97], "Si190": [1.18, -1.18, 0.87], "Si202": [-1.09, 1.05, 1.26], "O231": [2.39, -1.13, -0.17], "O252": [-2.51, 0.28, 1.1], "O236": [0.56, -2.67, 1.02], "O158": [1.57, -0.68, 2.38], "O244": [-0.41, 1.03, 2.75], "O248": [-1.24, 2.6, 0.91], "Si193": [-2.83, -1.3, 0.9], "O224": [-2.67, -1.82, -0.62], "O212": [-1.8, -2.08, 1.89], "Si186": [0.83, 0.29, 3.45], "O227": [-1.41, 2.91, -1.6], "O245": [1.47, -0.03, -3.64], "O213": [0.05, -0.86, 4.48], "Si181": [1.54, -1.51, -4.21], "O263": [0.09, -2.1, -4.55], "O265": [2.59, -2.52, -3.48], "Ga157": [1.83, -1.97, 4.91], "O160": [1.97, -3.63, 4.31], "O159": [3.54, -1.44, 4.61], "O261": [2.57, -1.56, -5.6], "N12": [1.5, -1.94, 6.8]}}, "change of HSE06's formation energy in a cell of twice the area, eV": -0.02, "higher_forms_without_the_electronic_search": {"r²SCAN": [{"eV_higher": 0.28, "net_spin_moment_mu_B": 1, "new_bonds_angstrom": {"Ga157–O213": 2.15, "O158–Si190": 1.64, "Si181–O261": 1.72, "Si190–N267": 1.76, "Si202–O264": 1.67, "O264–N267": 1.39}, "broken_bonds_angstrom": {"Ga157–O158": 2.88, "Si181–O264": 5.24, "Si190–O264": 2.57}}]}}, {"charge": "+1", "formation_energy_eV": {"HSE06": 4.78, "HISS": 4.53, "r²SCAN": 5.24}, "in_HSE06": {"net_spin_moment_mu_B": 2, "atoms": [{"atom": "N267", "bonds_angstrom": {"Si202": 1.839, "Si190": 1.843}, "bond_angles_degrees": [154.1], "iao_charge": -0.32}], "new_bonds_angstrom": {"Si190–N267": 1.84, "Si202–N267": 1.84}, "largest_move_of_a_host_atom_angstrom": {"within 5 Å": 0.23, "beyond": 0.13}, "hirshfeld_spins": {"N267": 1.59}, "hyperfine_couplings_MHz": [{"atom": "N267", "isotope": "N-14", "isotropic": 29.2, "principal_values": [-14.8, 50.2, 52.1]}, {"atom": "Si202", "isotope": "Si-29", "isotropic": 24.8, "principal_values": [23.2, 25.1, 25.9]}, {"atom": "Si190", "isotope": "Si-29", "isotropic": 22.7, "principal_values": [22.1, 22.9, 23.2]}, {"atom": "O244", "isotope": "O-17", "isotropic": -6.4, "principal_values": [-19.8, -0.9, 1.5]}], "localised_orbitals": [{"eV": 0.91, "spin": "down", "filling": 0.0, "share_on_the_near_atoms": 0.99, "largest_shares": {"N267": 0.77}}, {"eV": 1.28, "spin": "down", "filling": 0.0, "share_on_the_near_atoms": 0.98, "largest_shares": {"N267": 0.78}}], "included_correction_for_periodic_images_eV": 0.23, "near_atoms_angstrom": {"N267": [0.0, -0.08, 0.13], "Si202": [-1.0, 1.04, 1.2], "Si190": [0.98, -1.61, -0.21], "O252": [-2.36, 0.19, 1.06], "O244": [0.0, 0.96, 2.42], "O231": [2.43, -0.98, -0.02], "O264": [0.69, -1.93, -1.74], "O236": [0.49, -2.75, 0.8], "O248": [-1.2, 2.56, 0.85], "Si193": [-2.81, -1.38, 0.86], "O224": [-2.65, -1.86, -0.67], "O212": [-1.8, -2.18, 1.82], "O227": [-1.37, 2.82, -1.63], "O158": [1.31, -1.19, 3.17], "O245": [1.39, -0.03, -3.45], "Si186": [0.84, 0.26, 3.64], "Si181": [1.19, -1.63, -3.28]}}, "change of HSE06's formation energy in a cell of twice the area, eV": -0.01}, {"charge": "0", "formation_energy_eV": {"HSE06": 5.18, "HISS": 5.31, "r²SCAN": 5.1}, "in_HSE06": {"net_spin_moment_mu_B": 1, "atoms": [{"atom": "N267", "bonds_angstrom": {"Si202": 1.711, "Si190": 1.718}, "bond_angles_degrees": [143.9], "iao_charge": -0.8}], "new_bonds_angstrom": {"Si190–N267": 1.72, "Si202–N267": 1.71}, "largest_move_of_a_host_atom_angstrom": {"within 5 Å": 0.15, "beyond": 0.08}, "hirshfeld_spins": {"N267": 0.77}, "hyperfine_couplings_MHz": [{"atom": "N267", "isotope": "N-14", "isotropic": 25.4, "principal_values": [-15.4, -14.5, 106.2]}, {"atom": "Si202", "isotope": "Si-29", "isotropic": 39.5, "principal_values": [38.8, 39.3, 40.5]}, {"atom": "Si190", "isotope": "Si-29", "isotropic": 37.4, "principal_values": [34.9, 38.1, 39.2]}, {"atom": "O231", "isotope": "O-17", "isotropic": -20.2, "principal_values": [-30.3, -15.3, -15.0]}], "localised_orbitals": [{"eV": -0.28, "spin": "up", "filling": 1.0, "share_on_the_near_atoms": 0.95, "largest_shares": {"N267": 0.64}}, {"eV": 0.17, "spin": "down", "filling": 1.0, "share_on_the_near_atoms": 0.98, "largest_shares": {"N267": 0.7}}, {"eV": 3.29, "spin": "down", "filling": 0.0, "share_on_the_near_atoms": 0.99, "largest_shares": {"N267": 0.75}}], "included_correction_for_periodic_images_eV": 0.0, "near_atoms_angstrom": {"N267": [0.0, 0.0, 0.0], "Si202": [-0.91, 0.93, 1.11], "Si190": [0.87, -1.47, -0.19], "O231": [2.4, -1.0, -0.02], "O252": [-2.37, 0.18, 1.08], "O244": [-0.03, 1.01, 2.46], "O264": [0.69, -1.98, -1.72], "O236": [0.45, -2.72, 0.79], "O248": [-1.21, 2.49, 0.84], "Si193": [-2.82, -1.37, 0.87], "O224": [-2.67, -1.88, -0.67], "O212": [-1.88, -2.23, 1.84], "O227": [-1.39, 2.85, -1.64], "O158": [1.32, -1.17, 3.16], "Si186": [0.81, 0.28, 3.61], "O245": [1.39, -0.06, -3.46], "Si181": [1.17, -1.66, -3.23]}}, "change of HSE06's formation energy in a cell of twice the area, eV": 0.0}, {"charge": "−1", "formation_energy_eV": {"HSE06": 8.06, "HISS": 8.71, "r²SCAN": 7.41}, "in_HSE06": {"net_spin_moment_mu_B": 0, "atoms": [{"atom": "N267", "bonds_angstrom": {"Si190": 1.615, "Si202": 1.617}, "bond_angles_degrees": [147.7], "iao_charge": -1.25}], "new_bonds_angstrom": {"Si190–N267": 1.61, "Si202–N267": 1.62}, "largest_move_of_a_host_atom_angstrom": {"within 5 Å": 0.17, "beyond": 0.07}, "localised_orbitals": [{"eV": 2.34, "spin": "both", "filling": 1.0, "share_on_the_near_atoms": 0.99, "largest_shares": {"N267": 0.73}}, {"eV": 2.61, "spin": "both", "filling": 1.0, "share_on_the_near_atoms": 0.98, "largest_shares": {"N267": 0.72}}], "included_correction_for_periodic_images_eV": 0.23, "near_atoms_angstrom": {"N267": [-0.1, -0.07, 0.05], "Si190": [0.8, -1.39, -0.17], "Si202": [-0.92, 0.86, 1.09], "O231": [2.41, -1.07, -0.08], "O264": [0.7, -2.0, -1.72], "O244": [-0.15, 1.04, 2.55], "O252": [-2.47, 0.22, 1.22], "O248": [-1.22, 2.46, 0.84], "O236": [0.49, -2.74, 0.79], "Si193": [-2.8, -1.31, 0.89], "O224": [-2.74, -1.84, -0.66], "O212": [-1.87, -2.23, 1.83], "O158": [1.33, -1.14, 3.14], "O227": [-1.39, 2.89, -1.66], "Si186": [0.77, 0.29, 3.6], "O245": [1.4, -0.07, -3.47], "Si181": [1.18, -1.67, -3.2]}}, "change of HSE06's formation energy in a cell of twice the area, eV": -0.01}], "to_add_to_HSE06's_formation_energies_eV": {"with N from GaN that is in equilibrium with the element Ga": 1.12, "with O from amorphous SiO₂ that is in equilibrium with the element Si": -4.29}, "charges_tried_and_not_held": {"r²SCAN": {"+5": "a hole lay in the stack's own filled states, wholly or in part", "+4": "a hole lay in the stack's own filled states, wholly or in part"}}, "agreement_of_the_functionals": {"formation_energies_of_one_sign": "5 of 5"}, "run_times": ["r²SCAN relaxation in our DFT code, 6 runs (266 atoms): 59 to 930 s each on 16 vCPUs (AMD EPYC).", "search of the defect's forms with the learned potential PET-MAD, 2 runs (266 atoms): 167 to 254 s each on 16 vCPUs (AMD EPYC).", "r²SCAN single point with a search for lower states in our DFT code (266 atoms): 203 s on 16 vCPUs (AMD EPYC).", "r²SCAN rough single points on the proposed forms in our DFT code, 4 runs (266 atoms): 46 to 264 s each on 16 vCPUs (AMD EPYC 9755, Intel Xeon 6975P-C).", "r²SCAN relaxation in our DFT code, 23 runs (266 atoms): 10 to 80 s each on one H100.", "relaxations with a learned potential, and not DFT, 8 runs (266 atoms): 6 to 11 s each on one shared H100.", "r²SCAN single point with a search for lower states in our DFT code, 5 runs (266 atoms): 15 to 50 s each on one H100.", "HSE06 relaxation in our DFT code (266 atoms): 371 s on 16 vCPUs (AMD EPYC).", "HSE06 single point with a search for lower states in our DFT code (266 atoms): 41 s on one H200.", "HSE06 relaxation in our DFT code, 13 runs (266 to 532 atoms): 13 to 103 s each on one H100.", "HSE06 single point with a search for lower states in our DFT code, 11 runs (266 atoms): 44 to 194 s each on one H100.", "HISS single point with a search for lower states in our DFT code, 5 runs (266 atoms): 54 to 124 s each on one H100.", "HISS single point with a search for lower states in our DFT code (266 atoms): 93 s on one H200.", "TASK single point with a search for lower states in our DFT code, 5 runs (266 atoms): 16 to 49 s each on one H100.", "TASK single point with a search for lower states in our DFT code (266 atoms): 142 s on 16 vCPUs (AMD EPYC).", "HSE06 relaxation in our DFT code (532 atoms): 36 s on one H200."]}